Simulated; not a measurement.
{"formula": "Sr3AlO4F", "space_group": "I4/mcm", "property": "orbital make-up of the electronic states", "method": {"name": "r²SCAN, with Löwdin's projections of the states", "program": "our DFT code", "known_error": "In our tests on 61 crystals, our DFT code and VASP agreed within 0.05 eV on a centre and 1 point on a share nine times in ten, but another choice of orbitals often changes a share by 10 to 60% of itself, and typically moves a centre by 0.1 eV, or by 0.3 for an early metal's d and 0.7 for a metal's p."}, "notes": ["Our DFT code projects the states on free atoms' orbitals, made orthogonal by Löwdin's method, and our own script averages over energy, so counts and shares are approximate.", "A shell's centre is the mean energy of the middle 80% of its filled states, over all its element's atoms, and its marks are the means around their 10% and 90% points. Its count includes its share of the bonds, so a formally empty shell has one too.", "What a shell has below the lowest energy that is counted, as in the 2s bands of N, O and F, is left out, so its count can be short.", "Energies are from the valence-band top, and states are counted down to −12 eV. A shell may have gaps between its marks, so its centre is a mean and needn't be a level. Weight in a distant band can pull a mark far out, and the centre too.", "The shares of the highest filled and the lowest empty state are means over any states that are degenerate with them. Those within 0.3 eV can differ, since a flatter band nearby can outweigh that state.", "The empty d shell of Sr is projected on for the shares, and not for the counts.", "The d shell of Sr is wide enough to take in part of the neighbours' states, so its weight in the filled states can be too high.", "The remaining notes are on the crystal's structure and ground state.", "The gap in r²SCAN is typically 20 to 30% too narrow, by our tests."], "caution": "Some of these results are doubtful; see the notes after them.", "structure": {"cell": {"a": 6.754, "c": 11.158}, "sites": [["Sr", "4a", 0, 0, 0.25], ["Sr", "8h", 0.1678, 0.6678, 0], ["Al", "4b", 0, 0.5, 0.25], ["O", "16l", 0.1426, 0.6426, 0.3517], ["F", "4c", 0, 0, 0]], "relaxed_in": "r²SCAN", "starting_structure": "a calculated one from the Materials Project"}, "values": {"filled_shells": {"Al 3p": {"electrons_per_atom": 0.7, "centre_eV": -2.58, "lower_mark_eV": -2.9, "upper_mark_eV": -1.9}, "O 2p": {"electrons_per_atom": 5.3, "centre_eV": -1.6, "lower_mark_eV": -3.1, "upper_mark_eV": -0.5}, "F 2p": {"electrons_per_atom": 5.7, "centre_eV": -4.65, "lower_mark_eV": -4.9, "upper_mark_eV": -4.2}}, "shares_within_0.3_eV_of_the_valence_band_top_percent": {"O 2p": 94, "Sr 4d": 4, "the rest": 2}, "shares_within_0.3_eV_of_the_conduction_band_bottom_percent": {"Sr 4d": 12, "O 2p": 4, "the rest": 84}, "shares_of_the_highest_filled_state_percent": {"O 2p": 97, "Sr 4d": 1, "the rest": 1}, "shares_of_the_lowest_empty_state_percent": {"Sr 4d": 8, "O 2p": 2, "the rest": 90}}, "ground_state": {"method": "r²SCAN", "program": "our DFT code", "energy_above_hull_meV_per_atom": 0, "magnetic_order": "none"}, "notes_on_the_results": {"notes": ["The rest of the states lies in shells that aren't named, such as most elements' outer s, or in no orbital, as between the atoms. At the conduction-band bottom it is so large that the named shells are a poor description. Most metals' empty p shells aren't projected on, so their neighbours' counts and shares take in part of that weight."]}, "run_times": {"this_property": ["Our DFT code, r²SCAN single point with density of states, 2 runs (18 atoms, 5×5×5 k-mesh, 10×10×10 k-mesh for the density of states): 11 to 12 s each on 16 vCPUs (AMD EPYC).", "Of these, the runs added for the analysis of the shells used 2.9 vCPU-minutes.", "Of these, the runs added for the analysis of the band edges used 3.2 vCPU-minutes."]}}